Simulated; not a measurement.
{"molecule": "P(iPr)3", "what": "The cross section and rate for the ionisation of triisopropylphosphine by electrons, with its polarisability, in the gas", "formula": "C9H21P", "ligands": {"iPr": "isopropyl"}, "about": "Each species is calculated as one molecule in vacuum, in its lowest form found. Molecules are chosen to fill series, and some have never been made.", "series": ["The ions of M(iPr)3, in the gas", "The ions of PX3, in the gas", "The ions of PH₃₋ₙ(iPr)ₙ, in the gas", "The ions of PMe₃₋ₙ(iPr)ₙ, in the gas", "The ions of P(iPr)₃₋ₙClₙ, in the gas"], "method": {"structure": "The lowest form found of the neutral, a singlet, from starts that the learned potential OrbMol-v2 proposed. It was relaxed in ωB97X-D3(BJ), in PySCF.", "cross_section": "The binary-encounter-Bethe (BEB) model of Kim and Rudd (Phys. Rev. A 50, 3954), a formula with no fitted constant, on the binding and kinetic energies of Hartree–Fock orbitals from PySCF 2.15.1. Those are in def2-TZVP. The level with the largest share (96%) of the orbital that ωB97X-D3(BJ)'s ion lacks is moved to ωB97M-V's vertical ionisation energy, as is any that lies above that, and the others keep Hartree–Fock's energies, which are often too deep. The rates depend strongly on those levels, so they're rougher than the peak. It's the total over all the ions that a collision gives, but leaves out excitation followed by autoionisation. Orbitals of like energies are listed together. Atoms beyond Ne have that basis uncontracted, and SBKJC core potentials, after Huo and Kim (Chem. Phys. Lett. 319, 576). Ionisation from those cores is left out.", "on_G₀W₀'s_levels": "The same sum, on ωB97X-D3(BJ)'s orbitals in that basis, with their binding energies from PySCF's G₀W₀ (density-fitted, by analytic continuation), and with no level moved. Each estimates a band of the photoelectron spectrum, without spin–orbit coupling, though beyond about 20 eV a real band often breaks up into satellites. Levels that DFT puts deeper than 40 eV only keep DFT's energies, and are marked so. A level's make-up is Löwdin's, in the free atoms' orbitals.", "dipole_and_polarisability": "ωB97M-V without its VV10 term, in PySCF, with all electrons in x2c-TZVPPall and diffuse functions. The polarisability is the electronic part alone, from the dipole in small static fields."}, "checks_against_measurements": ["On 13 measured peak cross sections of main-group molecules (etchants, CO2 and halides of Si, Ga, Ge and Sn), BEB on Hartree–Fock's levels is off by a mean of 1.54 Å² (20.6%), and it misses the limits that were set beforehand (20% in values, 50% in their differences, and 85% of those with the right sign). Its mean signed error is -9.8%, and its largest is 3.71 Å². Its differences between related molecules are 38% off, and 10 of the 11 that are clearly not zero have the right sign. On those 13, BEB on G₀W₀'s levels is off by 22.7%, and misses the limits too. On 7 more (alcohols, oxides of nitrogen and C2H2), which are too few to judge, the two are off by 12.5% and 20.6%, or 16.1% and 19.5% with a rough value for SiMe4.", "The rates, and the cross sections away from the peak, aren't checked.", "On 240 measured photoelectron bands up to 20 eV, of 50 small closed-shell molecules with no metal (matched in order), G₀W₀ is off by a mean of 0.24 eV (1.6%) and at most 1.0 eV, which passes the limit of 3% that was set beforehand. On 58 measured first bands of closed shells, many with heavy atoms, G₀W₀ is off by a mean of 0.15 eV (1.3%) and at most 0.5 eV, which passes the limit of 3% that was set beforehand. Radicals' aren't checked.", "On 16 measured polarisabilities (of hydrides, halides, three metallocenes and OsO4), ωB97M-V is off by a mean of 0.31 Å³ (3.6%), which passes the limit of 6% that was set beforehand, as do its trends. It had no case like this one, so this counts as unchecked."], "vertical_ionisation_energy_eV": {"ωB97M-V": 7.92, "PBE0-D3(BJ)": 7.71, "r²SCAN-D4": 7.65, "B2GP-PLYP-D3(BJ)": 7.82}, "Hartree–Fock_orbitals_[binding_eV,kinetic_eV,electrons]": [[8.5, 21.1, 2, "moved to the ionisation energy"], [11.0, 31.7, 4], [12.9, 32.1, 6], [13.3, 30.9, 6], [14.5, 27.3, 6], [14.8, 27.5, 4], [15.3, 27.1, 4], [16.0, 25.4, 4], [16.6, 25.2, 2], [17.2, 23.5, 4], [18.8, 25.9, 2], [21.5, 33.1, 4], [23.5, 25.7, 2], [25.2, 34.7, 6], [28.6, 34.8, 4], [29.6, 30.1, 2], [305.3, 435.9, 18]], "BEB_cross_section_Å²": {"8 eV": 0.0228, "10 eV": 0.626, "12 eV": 1.37, "15 eV": 3.56, "20 eV": 9.69, "30 eV": 18.8, "50 eV": 26.4, "70 eV": 27.8, "100 eV": 26.9, "200 eV": 21.1, "500 eV": 12.2, "1000 eV": 7.37}, "its_peak": {"eV": 72, "Å²": 27.8}, "BEB_rate_coefficient_for_Maxwellian_electrons_m³_per_s": {"kT = 2 eV": {"value": 8.6e-16, "with_the_methods'_highest_and_lowest_ionisation_energies": [8.6e-16, 9.9e-16]}, "kT = 3 eV": {"value": 5.9e-15, "with_the_methods'_highest_and_lowest_ionisation_energies": [5.9e-15, 6.3e-15]}, "kT = 5 eV": {"value": 3.6e-14, "with_the_methods'_highest_and_lowest_ionisation_energies": [3.6e-14, 3.8e-14]}, "kT = 10 eV": {"value": 1.9e-13, "with_the_methods'_highest_and_lowest_ionisation_energies": [1.9e-13, 1.9e-13]}}, "on_G₀W₀'s_levels": {"G₀W₀_levels_[binding_eV,kinetic_eV,electrons,make-up]": [[8.1, 22.1, 2, "66% P 3p"], [10.3, 32.4, 4, "57% C 2p, 22% H 1s"], [12.0, 32.6, 6, "65% C 2p, 32% H 1s"], [12.4, 31.4, 6, "64% C 2p, 33% H 1s"], [13.6, 27.8, 8, "60% C 2p, 36% H 1s"], [13.8, 28.9, 2, "67% C 2p, 29% H 1s"], [14.2, 27.8, 4, "68% C 2p, 28% H 1s"], [14.8, 26.0, 4, "66% C 2p, 26% H 1s"], [15.4, 25.8, 2, "68% C 2p, 25% H 1s"], [15.9, 23.9, 4, "67% C 2p, 24% H 1s"], [17.0, 27.2, 2, "52% C 2p, 22% H 1s"], [19.2, 33.7, 4, "33% C 2s, 32% H 1s"], [20.6, 25.8, 2, "32% C 2p, 25% C 2s"], [22.2, 35.6, 6, "48% C 2s, 34% H 1s"], [24.6, 35.6, 4, "63% C 2s, 22% H 1s"], [25.3, 30.0, 2, "58% C 2s, 20% H 1s"], [279.4, 435.5, 18, "99% C 1s", "DFT's"]], "BEB_cross_section_Å²": {"10 eV": 0.518, "12 eV": 1.46, "15 eV": 4.73, "20 eV": 12.0, "30 eV": 22.3, "50 eV": 30.1, "70 eV": 31.4, "100 eV": 30.1, "200 eV": 23.3, "500 eV": 13.4, "1000 eV": 8.06}, "its_peak": {"eV": 70, "Å²": 31.4}, "BEB_rate_coefficient_for_Maxwellian_electrons_m³_per_s": {"kT = 2 eV": 9.6e-16, "kT = 3 eV": 7e-15, "kT = 5 eV": 4.4e-14, "kT = 10 eV": 2.2e-13}, "agreement": "Its first level, at 8.12 eV, is 3% above ωB97M-V's vertical ionisation energy. Its peak is 13% above that on Hartree–Fock's levels, and its rate at kT = 3 eV is 19% above theirs."}, "in_ωB97M-V": {"dipole_moment_D": 1.3, "mean_polarisability_Å³": 20.8}, "atoms_in_ωB97X-D3(BJ)_Å": "P 0.000 0.000 0.000; C -2.507 -0.373 1.441; C -1.042 -0.807 1.327; C -0.331 -0.688 2.682; H -3.030 -0.998 2.184; H -2.594 0.671 1.779; H -3.050 -0.462 0.490; H -1.028 -1.874 1.045; H -0.274 0.362 3.013; H -0.872 -1.253 3.461; H 0.699 -1.071 2.628; C 0.365 -2.379 -1.377; C -0.368 -1.037 -1.499; C -1.837 -1.239 -1.872; H 1.434 -2.233 -1.158; H 0.279 -2.957 -2.311; H -0.060 -2.999 -0.570; H 0.124 -0.477 -2.313; H -1.922 -1.759 -2.842; H -2.381 -0.285 -1.958; H -2.356 -1.859 -1.125; C -0.625 2.574 0.778; C -0.885 1.589 -0.368; C -0.393 2.175 -1.695; H -1.144 3.530 0.598; H 0.454 2.784 0.870; H -0.969 2.185 1.748; H -1.970 1.411 -0.443; H 0.707 2.244 -1.713; H -0.794 3.193 -1.837; H -0.709 1.573 -2.560", "run_times": ["ωB97X-D3(BJ) relaxations of a neutral species, with its vibrations, and its single points in four functionals and with spin–orbit coupling, and its ions at that structure, its Hartree–Fock orbitals and its dipole in small fields, in PySCF (31 atoms): 1,021 s on 16 vCPUs (Intel Xeon).", "ωB97X-D3(BJ) single points of a neutral and its cation, with the neutral's Hartree–Fock orbitals and G0W0 levels, in PySCF (31 atoms): 277 s on 16 vCPUs (AMD EPYC)."]}